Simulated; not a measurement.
{"formula": "RuZn7", "space_group": "Fm-3m", "property": "magnetic ground state among collinear orders", "method": {"name": "r²SCAN", "program": "dft", "known_error": "On metals with no moment on V to Ni or in an f shell in our tests, it told rightly whether a magnet has a net moment or is an antiferromagnet in 4 of 7, gave moments to 7 of 18 that have no magnetic order, and made weak magnets' moments several times too large. Its competing phases and elements may have used any of our builds. Put on one zero, their energies agreed within 0.13 meV per atom in nine of ten, but about one magnetic run in fifty ended in another state."}, "notes": ["The moments are spins alone, and a site's is that within a sphere whose radius is about 0.4 of its atom's shortest bond.", "The polarisation is averaged over about 0.1 eV."], "caution": "Some of these results are doubtful; see the notes after them.", "values": {"magnetic_order": "ferromagnetic", "kind_of_order_is_decided_in_this_method": false, "net_moment_μB_per_formula_unit": 0.37, "magnetisation_T": 0.039, "site_moments_μB": {"Ru": 0.3}, "spin_polarisation_at_fermi_level_percent": 8, "list_of_orders": [{"order": "parallel spins", "energy_meV_per_magnetic_atom": 0}, {"order": "no moments", "energy_meV_per_magnetic_atom": 5.9}]}, "structure": {"cell": {"a": 7.603}, "sites": [["Ru", "4a", 0, 0, 0], ["Zn", "4b", 0.5, 0.5, 0.5], ["Zn", "24d", 0, 0.25, 0.25]], "relaxed_in": "r²SCAN", "starting_structure": "a calculated one from the Alexandria database"}, "ground_state": {"method": "r²SCAN", "program": "dft", "energy_above_hull_meV_per_atom": 57}, "notes_on_the_results": {"notes": ["By their coarse meshes of k-points, the list's energies can be several meV off.", "The magnetic order is undecided, since the lowest states are too close to rank with confidence. One of them has no moments, and the values are for another. DFT often gives a metal weak moments that the real one lacks, so this one's may not be real.", "This is the lowest state found from four collinear starts. The list's distances and energies, per Ru, are from rougher runs with fewer k-points, on the structure relaxed from parallel spins. With the full k-points, and relaxed only where that promised a gain, the best other state lies 3.0 meV per Ru higher."]}}